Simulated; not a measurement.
{"formula": "SrCN2", "space_group": "R-3m", "property": "relaxed structure and ground state", "method": {"name": "AM05", "program": "VASP 6.6.1", "in_general": "The crystal is relaxed with density functional theory in VASP, a plane-wave PAW code, using AM05, a GGA functional, with spin. DFT starts from a learned potential's guess (PET-MAD or PET-OMat) where that lies near the starting structure, and from the starting structure too where the guess goes far. A few collinear magnetic orders are tried wherever a moment survives, and the relaxation keeps the starting symmetry unless such an order lowers it. All this is at 0 K, for perfectly ordered crystals, without zero-point energy, spin–orbit coupling, a Hubbard U or long-range dispersion forces. VASP gives the energies, forces and stresses, and our own optimiser moves the atoms and the cell, with the stress corrected for the finite cutoff."}, "values": {"volume_Å3_per_atom": 17.14, "density_g_per_cm3": 3.09, "band_gap_eV": 3.35, "least_direct_gap_eV": 4.34, "magnetic_order": "none"}, "structure": {"cell": {"a": 3.972, "c": 15.053}, "sites": [["Sr", "3a", 0, 0, 0], ["C", "3b", 0, 0, 0.5], ["N", "6c", 0, 0, 0.4179]], "relaxed_in": "AM05", "starting_structure": "a measured one from the Crystallography Open Database", "before_relaxation": {"space_group": "R-3m", "cell": {"a": 3.973, "c": 15.028}, "sites": [["Sr", "3a", 0, 0, 0], ["C", "3b", 0, 0, 0.5], ["N", "6c", 0, 0, 0.418]]}}, "measured": ["Measured at an unlisted temperature: a = 3.973 Å and c = 15.028 Å (Liao and Dronskowski, Acta Crystallographica E, 2004; COD 2204347). The relaxed volume is 0.1% larger. In the measured cell, the relaxed fractional coordinates put every atom within 0.01 Å of its measured place."], "notes_on_the_results": {"notes": ["Relaxed SrCN₂: space group R-3m, 4 atoms in the primitive cell, 17.14 Å³ per atom, 3.09 g/cm³", "Neighbours: Sr has 6 N at 2.62 Å [SrN₆ octahedron, angles 82 to 98°]. C has 2 N at 1.24 Å (180° apart). N has 1 C at 1.24 Å and 3 Sr at 2.62 Å. The shortest Sr–Sr distance is 3.97 Å.", "Elemental C couldn't be calculated in AM05, so there is no formation energy.", "Magnetism: no moments survive from a start with parallel spins.", "Band gap (AM05): 3.35 eV, indirect, from the zone-boundary point k = (0, 0, 1.5) to Γ. The least direct gap is 4.34 eV, at a point near k = (0.02, 0, 0.67). Here k is in the reciprocal axes of the conventional cell."]}, "run_times": {"this_calculation": ["VASP, AM05 single point, 2 runs (4 atoms): 15 s (108 k-points, spin-polarised, light settings) and 19 s (320 k-points) on 16 vCPUs.", "The learned potential PET-OMat, finite-difference Hessian to precondition DFT's relaxation (4 atoms): 8 s on 4 vCPUs (Intel Xeon).", "VASP, AM05 relaxation (4 atoms, 108 k-points, 4 steps): 52 s on 16 vCPUs (AMD EPYC).", "VASP, AM05 single point with band energies, 2 runs (4 atoms, 196 k-points): 16 s (bands at 15 k-points) and 28 s (bands at 127 k-points) on 16 vCPUs (Intel Xeon).", "Together these used 35 vCPU-minutes."]}}